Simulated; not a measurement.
{"formula": "Cs2Cu3ZrF12", "space_group": "P2_1/m", "property": "magnetic ordering temperature, exchange couplings and magnons", "method": {"name": "r²SCAN+U (U = 3 eV on Cu) fit to collinear orders' energies, with a classical Monte Carlo", "program": "The DFT code and UppASD 6.0.2", "known_error": "Our tests had too few crystals with such spins to give its error."}, "notes": ["These values belong to the calculated collinear order, which may well not be the real one, and another order would have others.", "The couplings are from the energies of collinear orders, with the relaxed crystal held. 14 runs were made, in cells of up to 72 atoms. The k-meshes have 12 to 18 points. The order's distortion, which is averaged out of the structure, is left out of these runs too. It lowers the calculated order, so the model can understate that order's stability and its ordering temperature.", "The Curie–Weiss temperature is much rougher than an ordering temperature, and can have the wrong sign where couplings compete.", "With the same couplings, quantum spins S would have mean-field and Curie–Weiss temperatures (S + 1)/S times as large as these classical ones.", "With a U the couplings and magnons may still be too strong. Classical spins order too low, which can hide that in the temperature.", "An element's sites are numbered as they come in the structure.", "The remaining notes are on the crystal's structure and ground state.", "In our tests on five chlorides and bromides, the gap in r²SCAN with a U was up to 1.5 eV too narrow. We have tested no fluoride, whose gap may be several eV too narrow.", "r²SCAN+U can choose the wrong magnetic order, or give one to a crystal that really has none."], "caution": "Some of these results are doubtful; see the notes after them.", "structure": {"cell": {"a": 7.748, "b": 7.141, "c": 10.269, "beta": 94.09}, "sites": [["Cs", "2e", 0.0145, 0.25, 0.6501], ["Cs", "2e", 0.5574, 0.25, 0.8758], ["Cu", "2a", 0, 0, 0], ["Cu", "2d", 0.5, 0, 0.5], ["Cu", "2e", 0.2172, 0.25, 0.2721], ["Zr", "2e", 0.7024, 0.25, 0.2605], ["F", "2e", 0.0166, 0.25, 0.9404], ["F", "2e", 0.4616, 0.25, 0.1728], ["F", "2e", 0.6041, 0.25, 0.4638], ["F", "2e", 0.9405, 0.25, 0.3538], ["F", "4f", 0.1426, 0.0491, 0.1587], ["F", "4f", 0.2304, 0.5728, 0.8828], ["F", "4f", 0.2956, 0.0587, 0.3964], ["F", "4f", 0.3524, 0.0195, 0.6726]], "relaxed_in": "r²SCAN+U (U = 3 eV on Cu)", "starting_structure": "a measured one from the Crystallography Open Database"}, "values": {"curie_temperature_K": null}, "measured": ["The measured magnetic order is antiferromagnetic, at low temperature (quoted by Matan et al., arXiv:1905.01454, 2019).", "The measured Néel temperature is 23.5 K (quoted by Matan et al., arXiv:1905.01454, 2019).", "A real order can be non-collinear, or repeat over a longer distance than any of the few arrangements that are calculated."], "ground_state": {"method": "r²SCAN+U", "program": "dft", "energy_above_hull_meV_per_atom": 0, "magnetic_order": "ferrimagnetic", "kind_of_order_is_decided_in_this_method": false}, "notes_on_the_results": {"notes": ["Without a U, this fit gave KCuF₃ five times its measured temperature, so with spins on Cu none of the figures below is given as a value.", "They are fitted to E = −Σ J e·e over pairs of unit vectors, so a positive J favours parallel spins. There are 8 couplings, out to 6.4 Å, which take in those of longer bonds. Of the couplings, 2 are too small to tell from none, and taken as none. The fit misses the energies by 0.04 meV per spin, where those energies span 21 meV per spin. The spins are Cu1 1.0, Cu2 1.0 and Cu3 1.0 μB, by the orders' net moments.", "The chief couplings in meV, each with the first atom's number of such neighbours and how their spins lie: Cu2–Cu3 −7.9 (2 at 3.57 Å, opposed); Cu1–Cu1 −8.2 (2 at 3.57 Å, opposed); Cu2–Cu2 −1.0 (2 at 3.57 Å, parallel); Cu1–Cu3 −7.1 (2 at 3.63 Å, half opposed), −0.26 (2 at 6.22 Å, half opposed); Cu1–Cu2 −0.25 (2 at 6.21 Å, half opposed).", "All of one atom's couplings add up to: Cu1 +16.4, Cu2 +13.9, Cu3 +15.9 meV. In such a sum each counts as positive where it favours this order. In the model, parallel spins lie 21 meV per spin above this order, with the structure held.", "Cooled in UppASD, the model ends in a spiral or canted state, 1.0 meV per spin below this order. That gain is 11.8% of the cooled state's energy. In that state the Cu1–Cu3 pairs at 3.63 Å that are parallel in this order have a mean cosine of −0.43, and the Cu1–Cu3 pairs at 3.63 Å that are opposed in this order have a mean cosine of −0.43.", "In a classical Monte Carlo (UppASD) the cooled state orders at 13 K, against 71 K in mean field. That state isn't the collinear order that was calculated. In one direction its order has next to no stiffness, since its layers or chains are hardly coupled or since couplings cancel, and a lone layer or chain of such spins never quite orders. So the Monte Carlo's figure is only an estimate: the temperature at which the order spreads across the finite sample that was simulated, or across one of its layers. Whether and where the real crystal orders would depend on its anisotropy and on quantum fluctuations, which are left out. The Curie–Weiss temperature is −104 K for these classical spins.", "The remaining notes are on the crystal's structure and ground state.", "The magnetic order is undecided, since the lowest states are too close to rank with confidence. Its opposed Cu moments are equal, as in an antiferromagnet, and it counts as ferrimagnetic only because no symmetry relates their sites.", "In its magnetic order, a distortion shifts atoms by up to 0.01 Å, which is averaged out in the structure that is given."]}, "run_times": {"this_property": ["r²SCAN+U single point, 14 runs (spin-polarised): from 10 s (36 atoms, 18 k-points) to 67 s (72 atoms, 12 k-points) on 16 vCPUs, summing to 8.2 min.", "UppASD, classical Heisenberg Monte Carlo temperature scan with the model's ground state (6 spins and 20 couplings per cell, supercells of some thousands of spins): 72 s on 16 vCPUs (AMD EPYC).", "Together these used 2.5 vCPU-hours."]}}